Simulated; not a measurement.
{"formula": "BaYCuSe3", "space_group": "Cmcm", "property": "phonon spectrum", "method": {"name": "harmonic phonons by finite displacements in r²SCAN+rVV10", "program": "The DFT code for the forces and phonopy 4.13 for the interpolation, with our own scripts for the force constants and sums", "known_error": "In our tests of r²SCAN on insulators without moments, the highest optical frequency at Γ, without any longitudinal shift, was typically 1.3% from the measured one (91 crystals) and the entropy at 298 K 1.2% (62), with nine in ten within about 6 and 4%, but one soft polar mode was 30% too low."}, "notes": ["The force constants are from frozen waves at 12 distinct wavevectors, on a superlattice that is at least 16 Å across.", "The LO–TO splitting is from Born charges and ε∞ found by perturbation theory with r²SCAN.", "The optical frequencies at Γ are without the shift of the longitudinal modes.", "The sums over the modes are given whether or not the crystal survives to each temperature, and leave out anharmonicity and thermal expansion.", "An instability between the calculated wavevectors could be missed, as could a weak one to a uniform strain.", "The Debye temperature is that of a Debye spectrum with the same mean frequency, and can lie far from the usual one, which rests on the sound waves.", "The dispersion's lines are in the reciprocal axes of the conventional cell, and run from Γ up to the wave that doubles the primitive cell. A point with * is interpolated, which is least sure for the lowest branches, and can make a real mode imaginary. At ζ = 0 the longitudinal modes have their shift for that direction.", "Wavevectors q are in the reciprocal axes of the conventional cell. After ≡ comes the shortest equivalent one.", "The remaining notes are on the crystal's structure and ground state.", "r²SCAN+rVV10 puts Cu's and Ag's filled d levels too high, so such a compound's gap is typically 0.6 to 1.1 eV too narrow, and can close."], "structure": {"cell": {"a": 4.148, "b": 13.908, "c": 10.591}, "sites": [["Ba", "4c", 0, 0.2538, 0.25], ["Y", "4a", 0, 0, 0], ["Cu", "4c", 0, 0.533, 0.25], ["Se", "4c", 0, 0.9321, 0.25], ["Se", "8f", 0, 0.3648, 0.5616]], "relaxed_in": "r²SCAN+rVV10", "starting_structure": "a calculated one from the Materials Project"}, "values": {"has_imaginary_modes": false, "highest_frequency_cm-1": 244, "optical_frequencies_at_gamma_cm-1": [51, 57, 64, 65, 69, 72, 84, 87, 92, 94, 94, 97, 98, 110, 132, 136, 142, 148, 150, 150, 154, 156, 160, 161, 162, 167, 178, 180, 190, 195, 197, 206, 210], "highest_longitudinal_frequency_at_gamma_cm-1": 244, "frequencies_at_zone_boundary_cm-1": {"q = (1, 0, 0) ≡ (0, 1, 0)": [23, 46, 52, 57, 59, 61, 63, 67, 70, 72, 78, 82, 87, 95, 101, 106, 108, 130, 133, 148, 149, 149, 150, 156, 159, 162, 162, 167, 170, 172, 184, 194, 200, 202, 207, 220], "q = (0, 0, 1/2)": [27, 27, 35, 35, 56, 56, 71, 71, 82, 82, 88, 88, 96, 96, 106, 106, 116, 116, 134, 134, 149, 149, 155, 155, 156, 156, 165, 165, 174, 174, 183, 183, 194, 194, 233, 233], "q = (1, 0, 1/2) ≡ (0, 1, 1/2)": [42, 42, 59, 59, 60, 60, 61, 61, 74, 74, 83, 83, 86, 86, 104, 104, 125, 125, 131, 131, 149, 149, 157, 157, 158, 158, 166, 166, 171, 171, 174, 174, 211, 211, 220, 220], "q = (1/2, 1/2, 0)": [56, 58, 64, 70, 77, 78, 79, 80, 85, 90, 92, 94, 94, 103, 113, 120, 129, 134, 143, 146, 150, 152, 158, 159, 162, 164, 167, 170, 172, 174, 176, 189, 191, 193, 194, 203], "q = (1/2, 1/2, 1/2)": [57, 57, 68, 68, 78, 78, 84, 84, 89, 89, 94, 94, 104, 104, 117, 117, 129, 129, 141, 141, 150, 150, 158, 158, 164, 164, 167, 167, 171, 171, 174, 174, 193, 193, 208, 208]}, "dispersion_cm-1": {"(ζ, 0, 0)": {"ζ = 0": [0, 0, 0, 51, 57, 64, 65, 69, 72, 84, 87, 93, 94, 94, 97, 98, 110, 132, 136, 142, 148, 150, 154, 156, 160, 161, 162, 167, 178, 180, 190, 195, 197, 206, 210, 213], "ζ = 1/2": [57, 57, 69, 69, 77, 77, 78, 80, 85, 90, 92, 94, 94, 104, 111, 120, 133, 134, 140, 147, 150, 152, 158, 159, 163, 165, 165, 170, 173, 174, 176, 190, 190, 193, 193, 203], "ζ = 1": [23, 46, 52, 57, 59, 61, 63, 67, 70, 72, 78, 82, 87, 95, 101, 106, 108, 130, 133, 148, 149, 149, 150, 156, 159, 162, 162, 167, 170, 172, 184, 194, 200, 202, 207, 220]}, "(0, ζ, 0)": {"ζ = 0": [0, 0, 0, 51, 57, 64, 65, 69, 72, 84, 87, 92, 94, 97, 98, 98, 129, 132, 136, 144, 148, 150, 150, 154, 156, 160, 161, 162, 169, 178, 180, 190, 195, 206, 210, 223], "ζ = 1/2": [17, 32, 42, 48, 58, 61, 63, 66, 70, 82, 84, 84, 89, 95, 102, 104, 120, 131, 134, 146, 148, 149, 150, 155, 158, 161, 162, 164, 168, 175, 181, 194, 198, 206, 206, 221], "ζ = 1": [23, 46, 52, 57, 59, 61, 63, 67, 70, 72, 78, 82, 87, 95, 101, 106, 108, 130, 133, 148, 149, 149, 150, 156, 159, 162, 162, 167, 170, 172, 184, 194, 200, 202, 207, 220]}, "(0, 0, ζ)": {"ζ = 0": [0, 0, 0, 54, 57, 64, 65, 69, 72, 84, 87, 92, 94, 95, 97, 106, 110, 132, 136, 142, 148, 150, 150, 154, 156, 160, 162, 167, 178, 178, 180, 190, 195, 197, 210, 244], "ζ = 1/4*": [12, 18, 31, 46, 49, 66, 69, 72, 73, 85, 86, 91, 95, 96, 100, 106, 109, 132, 134, 135, 148, 150, 152, 155, 156, 160, 162, 167, 175, 178, 181, 186, 191, 196, 221, 241], "ζ = 1/2": [27, 27, 35, 35, 56, 56, 71, 71, 82, 82, 88, 88, 96, 96, 106, 106, 116, 116, 134, 134, 149, 149, 155, 155, 156, 156, 165, 165, 174, 174, 183, 183, 194, 194, 233, 233]}}, "density_of_states": {"bin_width_cm-1": 20, "percent_of_modes": [0, 2, 8, 13, 15, 8, 7, 15, 18, 8, 5, 1]}, "mean_frequency_cm-1": 127, "mean_frequency_by_element_cm-1": {"Ba": 84, "Y": 144, "Cu": 112, "Se": 141}, "debye_temperature_of_the_mean_frequency_K": 244, "widest_gap_cm-1": 0, "zero_point_energy_meV_per_atom": 23.7, "vibrational_free_energy_meV_per_atom": {"50 K": 23, "100 K": 17, "200 K": -7, "298 K": -43, "600 K": -197, "1000 K": -462}, "vibrational_entropy_J_per_K_mol_atoms": {"50 K": 5.5, "100 K": 15.6, "200 K": 30.4, "298 K": 39.8, "600 K": 56.9, "1000 K": 69.6}, "isochoric_heat_capacity_J_per_K_mol_atoms": {"50 K": 10.2, "100 K": 18.7, "200 K": 23.1, "298 K": 24.1, "600 K": 24.7, "1000 K": 24.9}, "isochoric_specific_heat_at_298_K_J_per_g_K": 0.274, "mean_on_site_force_constant_N_per_m": {"Ba": 65, "Y": 123, "Cu": 54, "Se": 102}, "rms_displacement_along_one_axis_at_298_K_Å": {"Ba": 0.11, "Y": 0.091, "Cu": 0.122, "Se": 0.094}, "rms_displacement_along_one_axis_at_0_K_Å": {"Ba": 0.041, "Y": 0.04, "Cu": 0.053, "Se": 0.042}, "rms_displacement_by_axis_at_298_K_Å": {"Ba": {"a": 0.088, "b": 0.103, "c": 0.133}, "Y": {"a": 0.088, "b": 0.099, "c": 0.086}, "Cu": {"a": 0.131, "b": 0.12, "c": 0.115}, "Se": {"a": 0.09, "b": 0.096, "c": 0.095}}}, "ground_state": {"method": "r²SCAN+rVV10", "program": "dft", "energy_above_hull_meV_per_atom": 0, "magnetic_order": "none"}, "notes_on_the_results": {"notes": ["The zone's boundary is listed only where a wave doubles the cell. The softest mode there has 41% of its kinetic energy on Se, 32% on Ba and 20% on Y, and moves the atoms mostly along c.", "The spectrum has no gap wider than 6 cm⁻¹."]}, "run_times": {"this_property": ["r²SCAN+rVV10 single point (12 atoms, 96 k-points): 31 s on 4 vCPUs (AMD EPYC).", "r²SCAN+rVV10 single point, 55 runs: from 16 s (12 atoms, 96 k-points) to 70 s (24 atoms, 48 k-points) on 16 vCPUs (AMD EPYC), summing to 38 min.", "r²SCAN+rVV10 single point, 59 runs (48 atoms, 24 k-points): 37 to 83 s each on 16 vCPUs, summing to 65 min.", "r²SCAN DFPT permittivity and Born charges with their ground state (12 atoms, 96 k-points, further k-points of its own for the field's response): 43 s on 16 vCPUs (AMD EPYC).", "phonopy, phonon spectrum and thermal properties from given force constants (12 atoms): 3 s on 4 vCPUs (AMD EPYC).", "phonopy, phonon density of states from given force constants (12 atoms): 2 s on 4 vCPUs (AMD EPYC).", "phonopy, phonon dispersion from given force constants (12 atoms): 1 s on 4 vCPUs (AMD EPYC).", "Together these used 28 vCPU-hours."]}}